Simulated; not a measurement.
{"formula": "W2Ni6Ru", "space_group": "C2/m", "property": "electric field gradients and quadrupole couplings", "method": {"name": "r²SCAN", "program": "our DFT code", "known_error": "In our tests on 74 crystals, 83 quadrupole couplings of various elements lay typically 10% from the measured ones, and within 25% four times in five, though small ones can be far off."}, "notes": ["The gradients are for atoms at rest. Vzz is the tensor's principal value of largest size. A coupling is the size of eQVzz/h, for the isotope's tabulated quadrupole moment Q (Stone, IAEA, INDC(NDS)-0833, 2021). A site's number counts its element's sites in the structure's order.", "Spin–orbit coupling is left out, which can move the gradients at and beside W. In our tests it moved some heavy elements' by next to nothing, and Bi's in Bi₂Se₃ by over half.", "We haven't compared a gradient at W with measurement, so the known error doesn't cover it."], "caution": "Some of these results are doubtful; see the notes after them.", "structure": {"cell": {"a": 10.818, "b": 3.628, "c": 5.777, "beta": 108.2}, "sites": [["W", "4i", 0.4385, 0, 0.6731], ["Ni", "4i", 0.1111, 0, 0.6653], ["Ni", "4i", 0.225, 0, 0.3378], ["Ni", "4i", 0.3298, 0, 0.0013], ["Ru", "2a", 0, 0, 0]], "relaxed_in": "r²SCAN", "starting_structure": "a calculated one from the Alexandria database"}, "values": {"sites": {"W": {"Vzz_1e21_V_per_m2": -3.16, "asymmetry": 0.52}, "Ni1": {"Vzz_1e21_V_per_m2": 2.23, "asymmetry": 0.64, "Vzz_axis": "along b", "isotope": "61Ni", "quadrupole_coupling_size_MHz": 8.73, "highest_NQR_line_MHz": 4.65}, "Ni2": {"Vzz_1e21_V_per_m2": -1.35, "asymmetry": 0.4, "Vzz_axis": "at 74° to its shortest bond (to W)", "isotope": "61Ni", "quadrupole_coupling_size_MHz": 5.28, "highest_NQR_line_MHz": 2.71}, "Ni3": {"Vzz_1e21_V_per_m2": 1.31, "asymmetry": 0.46, "Vzz_axis": "along its bonds to Ni and W", "isotope": "61Ni", "quadrupole_coupling_size_MHz": 5.12, "highest_NQR_line_MHz": 2.65}, "Ru": {"Vzz_1e21_V_per_m2": -6.21, "asymmetry": 0.07, "isotope": "101Ru", "quadrupole_coupling_size_MHz": 69.0, "highest_NQR_line_MHz": 20.7}}}, "ground_state": {"method": "r²SCAN", "program": "our DFT code", "energy_above_hull_meV_per_atom": 80, "magnetic_order": "none"}, "notes_on_the_results": {"notes": ["By Löwdin's projections, Ni1's d orbitals hold 8.79 electrons, and dxy + dx²−y² − (dxz + dyz)/2 − dz² is +0.07, with z along the axis of Vzz; Ni2's d orbitals hold 8.80 electrons, and dxy + dx²−y² − (dxz + dyz)/2 − dz² is −0.06, with z along the axis of Vzz; Ni3's d orbitals hold 8.81 electrons, and dxy + dx²−y² − (dxz + dyz)/2 − dz² is +0.03, with z along the axis of Vzz. These counts move charge from anions to cations, so they compare only between sites with like neighbours, and to about 0.03 electron. A positive imbalance makes Vzz more positive, but uneven p orbitals, which aren't counted, often outweigh it.", "The gradient at Ni1, Ni2 and Ni3 is less sure than the known error says. In our repeats of gradients over 0.3 × 10²¹ V/m² that passed our other checks, our DFT code's and VASP's sizes differed by over a quarter at 17 of 48 sites of Ni and 12 of 44 of Ir, against 4% of all others.", "At W and Ru, a coarser mesh of k-points may change the gradient by up to a quarter, or by 0.04 × 10²¹ V/m² where it is small."]}, "run_times": {"this_property": ["Our DFT code, r²SCAN single point with electric field gradients, 2 runs (9 atoms): 33 s (1,760 k-points) and 94 s (4,200 k-points) on 16 vCPUs (Intel Xeon).", "Our DFT code, r²SCAN single point (9 atoms, 972 k-points): 32 s on 16 vCPUs (Intel Xeon).", "Together these used 42 vCPU-minutes."]}}